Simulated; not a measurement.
{"material": "amorphous Al₀.₇Y₀.₃O₁.₅ on GaN", "family": "amorphous insulators on GaN and silicon carbide", "design": {"channel": "GaN", "host": "Al", "guest": "Y", "share": 0.3, "nitrogen": 0}, "what": "one cell of amorphous Al₀.₇Y₀.₃O₁.₅", "formula": "Al32Y14O69", "method": "Quenched from the melt with the learned potential PET-MAD, which also gave the vibrations, and relaxed with its cell in r²SCAN (our DFT code). The gap with vibrations is from one snapshot, so its difference from the gap at rest is noisy. A gap is at Γ. It passes over one filled level for every 20 anions, and up to as many empty ones that are spread over fewer than ten atoms. Our DFT code is version 0.2.0, and VASP is version 6.6.1, in our patched build r10. PET-MAD gives forces in two ways, as the gradient of its energy and by a quicker direct prediction, which needn't agree with it. This cell was quenched with the gradient, and the glasses in the method's own check against measurements with the direct forces. The optical permittivity is from r²SCAN in VASP.", "check_against_measurements": {"summary": "Barriers for holes were compared with 18 photoemission values from three groups, mostly of simple oxides on GaN. A change of insulator within one group's values was 0.63 eV off, against 1.03 eV for predicting no change, but among the metal oxides alone it was hardly better than predicting no change. Barriers for electrons failed the same check (1.6 eV off, no better than no change), and oxynitrides, the interface's own dipole and the other properties are unchecked.", "properties": {"barrier for holes": {"bar": "missed, with an error in a change of 0.63 eV, where 0.5 was allowed and predicting no change gives 1.03", "least_change_taken_as_resolved": "0.65 eV"}}, "failed": {"barrier for electrons": "an error in a change of 1.63 eV, against a bar of 0.50 and 1.60 for predicting no change"}}, "known_limit": "Against 12 measured cases on GaN and SiC, ten of this method's conduction edges were within about 0.8 eV, as often high as low. MgO's was about 3 eV too low, and that of an oxide of Al and Ti 1.5 eV too high. So a change in the barrier for electrons between insulators was no better than predicting none.", "caveats": ["By our own rule, a cell is partly crystallised if its cations' strongest Bragg peak is over half a perfect crystal's. Glassy ones have 0.15 to 0.4 of it, and some lie between.", "The hybrid's gaps of these glasses can miss those of real films by about 2 eV either way. Silica's is 9.9 eV against a measured 8.9 (Afanas'ev and Stesmans, 2000), and MgO's barriers on GaN are 2.3 eV for holes and 0.1 for electrons, against a measured 1.2 and 2.8 (Supardan and colleagues, 2019)."], "quench_ps": 14.1, "partly_crystallised": false, "density_g_cm3": 3.671, "optical_permittivity_zz": 3.032, "gap_ev": {"r2scan": 4.265, "hse06": 5.305, "dielectric_dependent_pbe0": 6.807, "dielectric_dependent_pbe0_with_vibrations": 6.534}, "cations": {"Al": {"anions_around": 4.281, "median_bond_angstrom": 1.782}, "Y": {"anions_around": 6.571, "median_bond_angstrom": 2.317}}, "largest_force_left_ev_angstrom": 0.053, "structure_from_learned_potential": {"lattice_angstrom": [[11.304, 0.0, 0.0], [0.0, 11.304, 0.0], [0.0, 0.0, 11.304]], "sites_fractional": [["O", 0.2824, 0.804, 0.3876], ["O", 0.8385, 0.0613, 0.7312], ["O", 0.184, 0.568, 0.7509], ["O", 0.5451, 0.1568, 0.5344], ["Al", 0.1652, 0.9021, 0.3555], ["Al", 0.4897, 0.0388, 0.6467], ["Al", 0.4992, 0.2731, 0.0236], ["Al", 0.4495, 0.2821, 0.5918], ["O", 0.1907, 0.3363, 0.0458], ["Y", 0.6749, 0.4161, 0.5017], ["O", 0.5848, 0.4069, 0.0705], ["Al", 0.0922, 0.3073, 0.9333], ["Y", 0.4587, 0.8932, 0.3401], ["O", 0.8721, 0.6856, 0.288], ["Al", 0.6098, 0.3825, 0.8101], ["Y", 0.6549, 0.6365, 0.2733], ["Al", 0.9368, 0.361, 0.5419], ["O", 0.5722, 0.5633, 0.452], ["O", 0.7733, 0.8579, 0.9029], ["Al", 0.2757, 0.8002, 0.1144], ["O", 0.4131, 0.9459, 0.7626], ["Al", 0.1177, 0.1705, 0.4039], ["O", 0.6322, 0.8058, 0.356], ["Al", 0.6386, 0.0463, 0.054], ["O", 0.275, 0.4723, 0.3299], ["O", 0.7859, 0.5217, 0.1429], ["Al", 0.9729, 0.702, 0.4018], ["Y", 0.5312, 0.7866, 0.705], ["O", 0.8201, 0.2739, 0.1091], ["O", 0.9496, 0.6222, 0.75], ["O", 0.3819, 0.1519, 0.9467], ["O", 0.4767, 0.3276, 0.8755], ["O", 0.3903, 0.1629, 0.6896], ["Al", 0.0445, 0.4991, 0.7607], ["O", 0.4186, 0.6228, 0.7485], ["O", 0.717, 0.104, 0.3404], ["O", 0.0464, 0.5332, 0.1828], ["O", 0.4389, 0.3486, 0.4348], ["O", 0.0092, 0.2954, 0.4198], ["Al", 0.0365, 0.005, 0.1686], ["Al", 0.2848, 0.3275, 0.3775], ["Al", 0.3179, 0.5338, 0.675], ["O", 0.1568, 0.9, 0.2006], ["Y", 0.7322, 0.661, 0.9236], ["O", 0.3832, 0.5401, 0.0037], ["O", 0.335, 0.5808, 0.5223], ["O", 0.2347, 0.6589, 0.1753], ["O", 0.0079, 0.0968, 0.2906], ["Al", 0.449, 0.4668, 0.127], ["O", 0.734, 0.3151, 0.8624], ["Al", 0.3974, 0.9943, 0.9105], ["Al", 0.5526, 0.8264, 0.0615], ["Y", 0.182, 0.5427, 0.019], ["O", 0.4152, 0.068, 0.2717], ["O", 0.0267, 0.8494, 0.4045], ["O", 0.2236, 0.2668, 0.5039], ["O", 0.5405, 0.9644, 0.9661], ["O", 0.7502, 0.0861, 0.9521], ["Al", 0.9472, 0.8808, 0.5412], ["Al", 0.7373, 0.9904, 0.8245], ["O", 0.8461, 0.4959, 0.559], ["Y", 0.0178, 0.0694, 0.7912], ["O", 0.7085, 0.6924, 0.706], ["Al", 0.7178, 0.3858, 0.1461], ["O", 0.6428, 0.9358, 0.158], ["O", 0.5732, 0.362, 0.657], ["O", 0.0111, 0.898, 0.9139], ["O", 0.2112, 0.2276, 0.2888], ["Y", 0.7383, 0.0977, 0.5669], ["O", 0.1922, 0.7637, 0.9719], ["O", 0.478, 0.5471, 0.2523], ["O", 0.428, 0.8065, 0.1579], ["Al", 0.8362, 0.6349, 0.6414], ["Al", 0.1729, 0.2786, 0.652], ["O", 0.031, 0.9054, 0.6635], ["O", 0.4043, 0.3145, 0.1479], ["Al", 0.351, 0.2494, 0.8205], ["O", 0.1105, 0.6286, 0.414], ["O", 0.9673, 0.22, 0.9101], ["O", 0.8315, 0.959, 0.4857], ["O", 0.3053, 0.9463, 0.0283], ["Al", 0.2371, 0.6994, 0.4927], ["Al", 0.9121, 0.6069, 0.1549], ["Y", 0.2757, 0.1565, 0.1262], ["Al", 0.429, 0.5176, 0.4006], ["Al", 0.1605, 0.9336, 0.9645], ["Al", 0.4742, 0.6012, 0.8921], ["O", 0.1079, 0.1366, 0.6386], ["O", 0.5325, 0.7459, 0.9083], ["O", 0.6517, 0.7093, 0.0953], ["Y", 0.5454, 0.1956, 0.3062], ["Al", 0.8196, 0.2306, 0.9553], ["O", 0.6076, 0.5267, 0.863], ["O", 0.6283, 0.9857, 0.7073], ["Al", 0.8952, 0.8517, 0.0033], ["O", 0.9038, 0.9306, 0.1378], ["O", 0.1098, 0.0665, 0.0467], ["O", 0.1966, 0.9741, 0.8187], ["O", 0.6941, 0.3574, 0.3034], ["O", 0.045, 0.3826, 0.6542], ["Al", 0.1653, 0.5687, 0.2778], ["Y", 0.2403, 0.9761, 0.6269], ["O", 0.1834, 0.0286, 0.4398], ["O", 0.193, 0.2639, 0.8149], ["O", 0.9005, 0.7284, 0.5363], ["Y", 0.1056, 0.7633, 0.7799], ["O", 0.2195, 0.777, 0.6228], ["O", 0.5872, 0.1781, 0.1073], ["Y", 0.8607, 0.2284, 0.3048], ["Y", 0.7765, 0.9172, 0.2981], ["O", 0.4457, 0.9274, 0.5447], ["O", 0.908, 0.698, 0.0285], ["O", 0.0419, 0.454, 0.9065], ["O", 0.3301, 0.3749, 0.6745], ["O", 0.8116, 0.269, 0.5214]]}, "structure_after_r2scan": {"lattice_angstrom": [[11.502, 0.204, 0.008], [0.204, 11.337, -0.13], [0.008, -0.13, 11.147]], "sites_fractional": [["O", 0.2823, 0.8059, 0.3868], ["O", 0.8355, 0.0617, 0.7327], ["O", 0.1816, 0.5654, 0.7457], ["O", 0.5449, 0.1505, 0.5308], ["Al", 0.164, 0.9044, 0.3555], ["Al", 0.4899, 0.0396, 0.6462], ["Al", 0.505, 0.2731, 0.0279], ["Al", 0.4581, 0.2831, 0.5964], ["O", 0.1834, 0.3366, 0.047], ["Y", 0.6762, 0.4213, 0.5031], ["O", 0.5871, 0.4076, 0.0763], ["Al", 0.0888, 0.3134, 0.9302], ["Y", 0.4542, 0.8964, 0.3418], ["O", 0.8742, 0.7021, 0.2842], ["Al", 0.6141, 0.3788, 0.8124], ["Y", 0.6424, 0.638, 0.2709], ["Al", 0.9315, 0.3612, 0.5398], ["O", 0.5645, 0.5627, 0.4544], ["O", 0.7763, 0.8589, 0.9005], ["Al", 0.2822, 0.7945, 0.1149], ["O", 0.4121, 0.9514, 0.7631], ["Al", 0.118, 0.1717, 0.3969], ["O", 0.6273, 0.8081, 0.3568], ["Al", 0.6427, 0.0438, 0.0551], ["O", 0.2742, 0.4693, 0.3318], ["O", 0.7884, 0.5168, 0.1718], ["Al", 0.9781, 0.7085, 0.3957], ["Y", 0.5266, 0.7871, 0.6982], ["O", 0.8184, 0.272, 0.1129], ["O", 0.9471, 0.6248, 0.7459], ["O", 0.3741, 0.1544, 0.9414], ["O", 0.4897, 0.3157, 0.8769], ["O", 0.3929, 0.1659, 0.6861], ["Al", 0.0432, 0.5024, 0.7582], ["O", 0.4141, 0.6327, 0.7477], ["O", 0.718, 0.0997, 0.3389], ["O", 0.0489, 0.5451, 0.1793], ["O", 0.4343, 0.347, 0.4408], ["O", 0.0065, 0.2919, 0.4188], ["Al", 0.0376, 0.0016, 0.1634], ["Al", 0.2816, 0.3294, 0.3911], ["Al", 0.3209, 0.5359, 0.6769], ["O", 0.1583, 0.8954, 0.1975], ["Y", 0.7308, 0.6637, 0.9092], ["O", 0.3853, 0.5415, 0.9961], ["O", 0.3335, 0.5815, 0.5227], ["O", 0.2434, 0.6533, 0.1753], ["O", 0.0156, 0.0984, 0.2864], ["Al", 0.4477, 0.4705, 0.1234], ["O", 0.7414, 0.319, 0.8647], ["Al", 0.4008, 0.998, 0.9144], ["Al", 0.5554, 0.8258, 0.0586], ["Y", 0.1837, 0.5499, 0.0134], ["O", 0.4208, 0.0686, 0.2726], ["O", 0.0297, 0.8543, 0.4073], ["O", 0.2157, 0.2726, 0.5158], ["O", 0.5419, 0.9672, 0.9679], ["O", 0.751, 0.0877, 0.9533], ["Al", 0.9429, 0.8821, 0.5424], ["Al", 0.737, 0.9902, 0.8228], ["O", 0.8452, 0.4986, 0.5515], ["Y", 0.011, 0.0565, 0.8004], ["O", 0.7079, 0.6928, 0.699], ["Al", 0.7169, 0.3854, 0.1558], ["O", 0.6518, 0.9272, 0.1508], ["O", 0.5887, 0.3491, 0.6562], ["O", 0.0138, 0.8872, 0.9231], ["O", 0.2177, 0.2304, 0.2945], ["Y", 0.7357, 0.1029, 0.5698], ["O", 0.1976, 0.7564, 0.973], ["O", 0.4717, 0.5491, 0.2535], ["O", 0.4324, 0.8036, 0.1569], ["Al", 0.8384, 0.6389, 0.634], ["Al", 0.1518, 0.2682, 0.6569], ["O", 0.0177, 0.899, 0.6703], ["O", 0.4013, 0.322, 0.1392], ["Al", 0.3555, 0.2601, 0.8154], ["O", 0.1145, 0.6341, 0.4115], ["O", 0.9695, 0.2232, 0.9107], ["O", 0.8285, 0.9605, 0.4861], ["O", 0.3088, 0.9399, 0.0237], ["Al", 0.238, 0.7018, 0.4899], ["Al", 0.9072, 0.6068, 0.1571], ["Y", 0.2687, 0.1715, 0.1182], ["Al", 0.4258, 0.5146, 0.4013], ["Al", 0.1652, 0.9249, 0.9659], ["Al", 0.4753, 0.6064, 0.8889], ["O", 0.103, 0.1268, 0.6517], ["O", 0.5337, 0.7498, 0.9033], ["O", 0.6487, 0.7, 0.0882], ["Y", 0.5466, 0.1919, 0.3123], ["Al", 0.8221, 0.23, 0.9569], ["O", 0.6056, 0.5267, 0.8571], ["O", 0.6271, 0.9888, 0.7082], ["Al", 0.8943, 0.8453, 0.005], ["O", 0.906, 0.9303, 0.1397], ["O", 0.1105, 0.0621, 0.0422], ["O", 0.1882, 0.956, 0.8149], ["O", 0.6879, 0.35, 0.3098], ["O", 0.0329, 0.379, 0.6579], ["Al", 0.1687, 0.568, 0.2748], ["Y", 0.2444, 0.9755, 0.6303], ["O", 0.1853, 0.0321, 0.4399], ["O", 0.1975, 0.2797, 0.8108], ["O", 0.9017, 0.7303, 0.5305], ["Y", 0.1056, 0.7636, 0.7761], ["O", 0.2188, 0.7816, 0.6209], ["O", 0.5873, 0.1753, 0.1118], ["Y", 0.857, 0.2201, 0.3077], ["Y", 0.7751, 0.9079, 0.2987], ["O", 0.4457, 0.9238, 0.5467], ["O", 0.8961, 0.6909, 0.0262], ["O", 0.042, 0.4612, 0.9061], ["O", 0.3584, 0.384, 0.6876], ["O", 0.8118, 0.2691, 0.5194]]}, "run_times": ["r²SCAN and HSE06 on the channel's crystal in our DFT code (4 atoms): 11 s on 16 vCPUs (Intel Xeon).", "melt and quench of the insulator on the channel with PET-MAD, 10 runs (302 atoms): 1,193 to 2,043 s each on 16 vCPUs (AMD EPYC).", "r²SCAN relaxation of the stack in our DFT code, 10 runs (392 atoms): 319 to 809 s each on 16 vCPUs (AMD EPYC, Intel Xeon).", "melt, quench and vibrations of the glass with PET-MAD, on its energy's gradient, 6 runs (115 atoms): 2,266 to 3,329 s each on 4 vCPUs (AMD EPYC, Intel Xeon).", "r²SCAN relaxation of the glass in our DFT code, 6 runs (115 atoms): 130 to 375 s each on 16 vCPUs (Intel Xeon).", "levels of the glass in our DFT code, once with HSE06 and twice with dielectric-dependent PBE0, 6 runs (115 atoms): 246 to 623 s each on 16 vCPUs (Intel Xeon)."]}